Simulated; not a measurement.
{"material": "KNb₀.₂₅Sb₀.₇₅O₃/CaSnO₃ on CaSnO₃(001)", "family": "junctions of perovskite oxides", "design": {"substrate": "CaSnO3", "face": "001", "first": "KNb0.25Sb0.75O3", "second": "CaSnO3"}, "junction": "KNb₀.₂₅Sb₀.₇₅O₃/CaSnO₃ on CaSnO₃(001)", "structure": "perovskite", "substrate": "CaSnO₃", "face": "(001)", "method": {"program": "dft", "version": "0.2.0 for most permittivities and relaxations of superlattices", "settings": "PAW at 520 eV. Each layer is relaxed in r²SCAN as a strained bulk crystal. Its band edges are those of a dielectric-dependent hybrid, which is PBE0 with its share of exact exchange set once to the inverse of the layer's electronic permittivity in r²SCAN. r²SCAN adds the shifts from a finer k-mesh and from spin–orbit coupling. The potentials at the atoms of an r²SCAN superlattice line up the two layers, whose middles are held while the interfaces relax, and the barriers are the mean of its two interfaces'."}, "check_against_measurements": {"summary": "The barrier for holes was compared with five measured junctions (Schafranek et al., 2011; Treske et al., 2015; Baniecki et al., 2017; Kim et al., 2019; Hoffmann et al., 2026), which are too few for a verdict. Two of the five are photoemission values that their authors think 0.3 and 0.4 eV too small, and two more junctions were left out since laboratories disagree. Its mean error was 0.58 eV in a value, more than the measured values' mean size of 0.34 eV, and 0.43 eV in a change between two junctions, which beats predicting no change (0.73 eV) only through one of the five. Two barriers calculated as 1.1 eV were measured as 0.16 and 0.30 eV, and one calculated as −0.54 eV as 0.15 eV. HSE06, which hadn't been chosen beforehand, did better on the same five, with 0.37 eV in a value and 0.16 eV in a change. The barrier for electrons did worse than predicting no change, with a mean error of 1.2 eV on six junctions, whose values were derived from valence offsets and gaps, or from tunnelling fits that their authors call underestimates (Kim et al., 2017 and 2019; Cho et al., 2021). Alloys and the gaps are unchecked.", "properties": {"barrier for holes": {"bar": "missed, with too few cases, an error in a change of 0.43 eV, against a bar of 0.35 and 0.73 for predicting no change, and an error in a value of 0.58 eV, against a bar of 0.17", "least_change_taken_as_resolved": "0.75 eV"}}, "failed": {"barrier for electrons": "an error in a change of 0.83 eV, against a bar of 0.13 and 0.27 for predicting no change"}}, "warnings": "An alloy is one small ordered cell, the interfaces are undoped, and the atoms don't vibrate. Whether a layer could be grown, or would relax its strain, separate or take another structure, is untested. Each bulk layer keeps a centre of inversion, so a ferroelectric is calculated unpolarised. The superlattice's free planes can polarise. In five junctions with a titanate, barring their moves in the plane changed the r²SCAN line-up by up to 0.05 eV. Relaxed in the DFT code's r²SCAN, eleven alloys' lattice constants lay from 0.1% below to 0.8% above the interpolated ones, so an alloy's strains can be out by that much. Two B cations in equal amounts are in rock-salt order, whose gap may be far from a random alloy's. The layers share an AO plane at one interface and a BO₂ plane at the other, and the barriers are the mean of the two. Those planes leave no charge even where the cations' valences differ, so any electron gas is left out.", "definitions": "The barrier for electrons is the second layer's conduction edge less the first's, and that for holes is the first's valence edge less the second's. Of the four methods, the last is the result, and the only one that the check against measurements speaks of. The substrate only sets the lattice in the plane. Strain is positive under tension, against a lattice that in an alloy is interpolated linearly between calculated ones.", "barriers_from_the_first_layer_into_the_second_eV": {"r²SCAN": {"electrons": 1.264, "holes": 0.267}, "HSE06": {"electrons": 1.273, "holes": 0.191}, "dielectric-dependent hybrid": {"electrons": 1.326, "holes": 0.336}, "that hybrid with spin–orbit coupling": {"electrons": 1.322, "holes": 0.337}}, "calculated_alignment": "straddling (type I)", "layers": [{"material": "KNb₀.₂₅Sb₀.₇₅O₃", "is_an_ordered_model_of_an_alloy": true, "strains_along_the_cell_vectors_in_the_plane_percent": [-0.44, -0.44], "principal_strains_in_the_plane_percent": [-0.44, -0.44], "strain_along_the_growth_percent": 0.05, "mean_bonds_A": {"Nb–O": 1.984, "Sb–O": 1.98}, "mean_B_O_B_angles_degrees": {"in the plane": 180.0, "across the plane": 180.0}, "electronic_permittivity_r2scan": 4.3, "share_of_exact_exchange": 0.233, "orbitals_of_the_edges_r2scan": {"valence": {"O 2p": 1.0}, "conduction": {"O 2s": 0.188, "O 2p": 0.262, "Nb 5s": 0.024, "Nb 4d": 0.011, "Sb 5s": 0.496, "K 4s": 0.012}}, "gap_eV": {"r²SCAN": 1.756, "HSE06": 2.746, "dielectric-dependent hybrid": 3.32, "that hybrid with spin–orbit coupling": 3.327}, "structure_before_relaxing_A": {"symbols": ["O", "O", "O", "O", "O", "O", "O", "O", "O", "O", "O", "O", "Nb", "Sb", "Sb", "Sb", "K", "K", "K", "K"], "cell": [[5.593, 0.0, 0.0], [0.0, 5.593, 0.0], [0.0, 0.0, 7.966289]], "positions": [[1.258425, 1.538075, -0.199159], [4.054925, 1.258425, 0.199159], [1.538075, 4.334575, -0.199159], [4.334575, 4.054925, 0.199159], [0.279648, 0.0, 1.991572], [2.516852, 2.7965, 1.991572], [1.258425, 1.538075, 4.182303], [4.054925, 1.258425, 3.783986], [1.538075, 4.334575, 4.182303], [4.334575, 4.054925, 3.783986], [-0.279648, 0.0, 5.974717], [3.076148, 2.7965, 5.974717], [0.0, 0.0, 0.0], [2.7965, 2.7965, 0.0], [0.0, 0.0, 3.983144], [2.7965, 2.7965, 3.983144], [2.7965, 0.0, 1.991572], [0.0, 2.7965, 1.991572], [2.7965, 0.0, 5.974717], [0.0, 2.7965, 5.974717]]}, "structure_after_relaxing_A": {"symbols": ["O", "O", "O", "O", "O", "O", "O", "O", "O", "O", "O", "O", "Nb", "Sb", "Sb", "Sb", "K", "K", "K", "K"], "cell": [[5.593, 0.0, 0.0], [-0.0, 5.593, 0.0], [-4e-06, 2e-06, 7.949034]], "positions": [[1.399654, 1.399634, 7.94907], [4.193364, 1.399657, -1.8e-05], [1.399632, 4.193345, 7.949052], [4.193342, 4.193368, -3.6e-05], [-5.5e-05, -2e-06, 1.992474], [2.796522, 2.796516, 1.99183], [1.398805, 1.399476, 3.974475], [4.193531, 1.39881, 3.974554], [1.399465, 4.194192, 3.97448], [4.194191, 4.193526, 3.974559], [5.593052, 4e-06, 5.95656], [2.796474, 2.796486, 5.957205], [-0.0, -0.0, 0.0], [2.7965, 2.7965, 0.0], [-2e-06, 1e-06, 3.974517], [2.796498, 2.796501, 3.974517], [2.796483, -5e-06, 1.994755], [-2.8e-05, 2.796495, 1.994738], [2.796513, 7e-06, 5.954279], [2.4e-05, 2.796507, 5.954296]]}}, {"material": "CaSnO₃", "is_an_ordered_model_of_an_alloy": false, "strains_along_the_cell_vectors_in_the_plane_percent": [0.0, 0.0], "principal_strains_in_the_plane_percent": [0.0, 0.0], "strain_along_the_growth_percent": -0.08, "mean_bonds_A": {"Sn–O": 2.063}, "mean_B_O_B_angles_degrees": {"in the plane": 147.4, "across the plane": 145.7}, "electronic_permittivity_r2scan": 3.93, "share_of_exact_exchange": 0.255, "orbitals_of_the_edges_r2scan": {"valence": {"O 2p": 0.989, "Ca 3p": 0.005}, "conduction": {"O 2s": 0.246, "O 2p": 0.224, "Sn 5s": 0.386, "Ca 3s": 0.007, "Ca 4s": 0.138}}, "gap_eV": {"r²SCAN": 3.287, "HSE06": 4.21, "dielectric-dependent hybrid": 4.982, "that hybrid with spin–orbit coupling": 4.986}, "structure_before_relaxing_A": {"symbols": ["O", "O", "O", "O", "O", "O", "O", "O", "O", "O", "O", "O", "Sn", "Sn", "Sn", "Sn", "Ca", "Ca", "Ca", "Ca"], "cell": [[5.593, 0.0, 0.0], [0.0, 5.593, 0.0], [0.0, 0.0, 7.909]], "positions": [[1.258425, 1.538075, -0.197742], [4.054925, 1.258425, 0.197742], [1.538075, 4.334575, -0.197742], [4.334575, 4.054925, 0.197742], [0.279625, 0.0, 1.97725], [2.516875, 2.7965, 1.97725], [1.258425, 1.538075, 4.152242], [4.054925, 1.258425, 3.756758], [1.538075, 4.334575, 4.152242], [4.334575, 4.054925, 3.756758], [-0.279625, 0.0, 5.93175], [3.076125, 2.7965, 5.93175], [0.0, 0.0, 0.0], [2.7965, 2.7965, 0.0], [0.0, 0.0, 3.9545], [2.7965, 2.7965, 3.9545], [2.7965, 0.0, 1.97725], [0.0, 2.7965, 1.97725], [2.7965, 0.0, 5.93175], [0.0, 2.7965, 5.93175]]}, "structure_after_relaxing_A": {"symbols": ["O", "O", "O", "O", "O", "O", "O", "O", "O", "O", "O", "O", "Sn", "Sn", "Sn", "Sn", "Ca", "Ca", "Ca", "Ca"], "cell": [[5.593, 0.0, 0.0], [0.0, 5.593, 0.0], [0.0, 0.0, 7.902447]], "positions": [[1.115917, 1.671458, 7.477641], [3.912417, 1.125042, 0.424807], [1.680583, 4.467958, 7.477641], [4.477083, 3.921542, 0.424807], [0.5728, 0.207609, 1.975612], [2.2237, 3.004109, 1.975612], [1.115917, 1.671458, 4.376031], [3.912417, 1.125042, 3.526417], [1.680583, 4.467958, 4.376031], [4.477083, 3.921542, 3.526417], [5.0202, -0.207609, 5.926836], [3.3693, 2.588891, 5.926836], [0.0, 0.0, 0.0], [2.7965, 2.7965, 0.0], [-0.0, 0.0, 3.951224], [2.7965, 2.7965, 3.951224], [2.860083, -0.270227, 1.975612], [-0.063583, 2.526273, 1.975612], [2.732917, 0.270227, 5.926836], [0.063583, 3.066727, 5.926836]]}}], "superlattice": {"thicknesses_A": {"CaSnO₃": 21.7, "KNb₀.₂₅Sb₀.₇₅O₃": 25.8}, "atoms_held": [1, 3, 6, 8, 11, 14, 17, 20, 23, 26, 29, 31, 34, 36, 39, 42, 45, 48, 51, 53, 56, 59, 63, 66, 70, 73, 76, 79, 82, 85, 89, 92, 95, 98, 102, 105, 108, 111, 115, 118], "structure_before_relaxing_A": {"symbols": ["O", "O", "O", "O", "O", "O", "O", "O", "O", "O", "O", "O", "O", "O", "O", "O", "O", "O", "O", "O", "O", "O", "O", "O", "O", "O", "O", "O", "O", "O", "O", "O", "O", "Sn", "Sn", "Sn", "Sn", "Sn", "Sn", "Sn", "Sn", "Sn", "Sn", "Sn", "Ca", "Ca", "Ca", "Ca", "Ca", "Ca", "Ca", "Ca", "Ca", "Ca", "Ca", "O", "O", "O", "O", "O", "O", "O", "O", "O", "O", "O", "O", "O", "O", "O", "O", "O", "O", "O", "O", "O", "O", "O", "O", "O", "O", "O", "O", "O", "O", "O", "O", "O", "O", "O", "O", "O", "O", "O", "Nb", "Nb", "Nb", "Sb", "Sb", "Sb", "Sb", "Sb", "Sb", "Sb", "Sb", "Sb", "Sb", "K", "K", "K", "K", "K", "K", "K", "K", "K", "K", "K", "K", "K"], "cell": [[5.593, 0.0, 0.0], [0.0, 5.593, 0.0], [-1.3e-05, 6e-06, 47.56609]], "positions": [[1.115904, 1.671464, 47.141283], [1.115917, 1.671458, 7.477641], [1.115917, 1.671458, 15.380088], [3.912417, 1.125042, 8.327254], [3.912417, 1.125042, 16.229701], [1.68057, 4.467965, 47.141283], [1.680583, 4.467958, 7.477641], [1.680583, 4.467958, 15.380088], [4.477083, 3.921542, 8.327254], [4.477083, 3.921542, 16.229701], [0.5728, 0.207609, 1.975612], [0.5728, 0.207609, 9.878059], [0.5728, 0.207609, 17.780506], [2.2237, 3.004109, 1.975612], [2.2237, 3.004109, 9.878059], [2.2237, 3.004109, 17.780506], [1.115917, 1.671458, 4.376031], [1.115917, 1.671458, 12.278478], [1.115917, 1.671458, 20.180925], [3.912417, 1.125042, 3.526417], [3.912417, 1.125042, 11.428864], [3.912417, 1.125042, 19.331311], [1.680583, 4.467958, 4.376031], [1.680583, 4.467958, 12.278478], [1.680583, 4.467958, 20.180925], [4.477083, 3.921542, 3.526417], [4.477083, 3.921542, 11.428864], [4.477083, 3.921542, 19.331311], [5.0202, 5.385391, 5.926836], [5.0202, 5.385391, 13.829283], [3.3693, 2.588891, 5.926836], [3.3693, 2.588891, 13.829283], [3.3693, 2.588891, 21.73173], [-0.0, -0.0, -0.0], [-0.0, 5.593, 7.902447], [-0.0, 5.593, 15.804894], [2.7965, 2.7965, 7.902447], [2.7965, 2.7965, 15.804894], [-0.0, -0.0, 3.951224], [-0.0, 5.593, 11.853671], [-0.0, 5.593, 19.756118], [2.7965, 2.7965, 3.951224], [2.7965, 2.7965, 11.853671], [2.7965, 2.7965, 19.756118], [2.860083, 5.322773, 1.975612], [2.860083, 5.322773, 9.878059], [2.860083, 5.322773, 17.780506], [5.529417, 2.526273, 1.975612], [5.529417, 2.526273, 9.878059], [5.529417, 2.526273, 17.780506], [2.732917, 0.270227, 5.926836], [2.732917, 0.270227, 13.829283], [0.063583, 3.066727, 5.926836], [0.063583, 3.066727, 13.829283], [0.063583, 3.066727, 21.73173], [1.399657, 1.399632, 23.719024], [1.399653, 1.399634, 31.668058], [1.399649, 1.399636, 39.617092], [4.193363, 1.399658, 23.71897], [4.193359, 1.399659, 31.668004], [4.193355, 1.399661, 39.617038], [4.193351, 1.399663, 47.566072], [1.399635, 4.193343, 23.719006], [1.399631, 4.193345, 31.66804], [1.399627, 4.193348, 39.617074], [4.193341, 4.193368, 23.718952], [4.193337, 4.193371, 31.667986], [4.193333, 4.193373, 39.61702], [4.193329, 4.193374, 47.566054], [5.592944, 5.592998, 25.711462], [5.59294, 5.593001, 33.660496], [5.592936, 5.593002, 41.60953], [2.796521, 2.796516, 25.710818], [2.796517, 2.796518, 33.659852], [2.796513, 2.79652, 41.608886], [1.398804, 1.399476, 27.693463], [1.3988, 1.399478, 35.642497], [1.398796, 1.39948, 43.591531], [4.19353, 1.39881, 27.693542], [4.193526, 1.398813, 35.642576], [4.193522, 1.398814, 43.59161], [1.399464, 4.194193, 27.693468], [1.39946, 4.194195, 35.642502], [1.399456, 4.194197, 43.591536], [4.19419, 4.193526, 27.693547], [4.194186, 4.193528, 35.642581], [4.194182, 4.193531, 43.591615], [5.5e-05, 2e-06, 21.726514], [5.1e-05, 4e-06, 29.675548], [4.7e-05, 6e-06, 37.624582], [4.3e-05, 8e-06, 45.573616], [2.796473, 2.796486, 29.676193], [2.796469, 2.796488, 37.625227], [2.796465, 2.79649, 45.574261], [-1e-06, 5.593, 23.718988], [-5e-06, 5.593003, 31.668022], [-9e-06, 5.593004, 39.617056], [2.796499, 2.796501, 23.718988], [2.796495, 2.796502, 31.668022], [2.796491, 2.796504, 39.617056], [2.7965, 2.7965, -0.0], [-3e-06, 5.593002, 27.693505], [-7e-06, 5.593004, 35.642539], [-1.1e-05, 5e-06, 43.591573], [2.796497, 2.796501, 27.693505], [2.796493, 2.796504, 35.642539], [2.796489, 2.796506, 43.591573], [2.796482, 5.592996, 25.713743], [2.796478, 5.592998, 33.662777], [2.796474, 5.593, 41.611811], [5.592971, 2.796496, 25.713726], [5.592967, 2.796497, 33.66276], [5.592963, 2.7965, 41.611794], [2.796516, 5e-06, 21.724233], [2.796512, 7e-06, 29.673267], [2.796508, 9e-06, 37.622301], [2.796504, 1.1e-05, 45.571335], [2.3e-05, 2.796507, 29.673284], [1.9e-05, 2.79651, 37.622318], [1.5e-05, 2.796512, 45.571352]]}, "structure_after_relaxing_A": {"symbols": ["O", "O", "O", "O", "O", "O", "O", "O", "O", "O", "O", "O", "O", "O", "O", "O", "O", "O", "O", "O", "O", "O", "O", "O", "O", "O", "O", "O", "O", "O", "O", "O", "O", "Sn", "Sn", "Sn", "Sn", "Sn", "Sn", "Sn", "Sn", "Sn", "Sn", "Sn", "Ca", "Ca", "Ca", "Ca", "Ca", "Ca", "Ca", "Ca", "Ca", "Ca", "Ca", "O", "O", "O", "O", "O", "O", "O", "O", "O", "O", "O", "O", "O", "O", "O", "O", "O", "O", "O", "O", "O", "O", "O", "O", "O", "O", "O", "O", "O", "O", "O", "O", "O", "O", "O", "O", "O", "O", "O", "Nb", "Nb", "Nb", "Sb", "Sb", "Sb", "Sb", "Sb", "Sb", "Sb", "Sb", "Sb", "Sb", "K", "K", "K", "K", "K", "K", "K", "K", "K", "K", "K", "K", "K"], "cell": [[5.593, 0.0, 0.0], [0.0, 5.593, 0.0], [-1.3e-05, 6e-06, 47.56609]], "positions": [[1.160238, 1.696261, 47.478118], [1.115917, 1.671458, 7.477641], [1.115213, 1.666375, 15.355001], [3.912417, 1.125042, 8.327254], [3.894961, 1.115198, 16.220364], [1.693118, 4.441708, 47.47574], [1.680583, 4.467958, 7.477641], [1.673565, 4.468043, 15.382523], [4.477083, 3.921542, 8.327254], [4.469033, 3.927104, 16.251027], [0.460239, 0.162473, 1.990413], [0.5728, 0.207609, 9.878059], [0.544798, 0.22453, 17.762203], [2.33072, 2.947607, 1.972878], [2.2237, 3.004109, 9.878059], [2.231889, 2.976139, 17.757222], [1.109239, 1.672451, 4.347126], [1.115917, 1.671458, 12.278478], [1.011869, 1.72622, 20.108037], [3.875932, 1.085562, 3.560605], [3.912417, 1.125042, 11.428864], [3.909074, 1.153879, 19.347018], [1.690168, 4.466306, 4.339949], [1.680583, 4.467958, 12.278478], [1.547959, 4.378628, 20.032917], [4.505939, 3.878194, 3.559215], [4.477083, 3.921542, 11.428864], [4.403421, 3.94546, 19.454516], [5.021376, 5.378799, 5.933395], [5.0202, 5.385391, 13.829283], [3.370466, 2.582143, 5.937311], [3.3693, 2.588891, 13.829283], [3.206483, 2.791504, 21.793275], [0.022749, -0.007982, -0.01557], [0.0, 5.593, 7.902447], [-0.010904, 5.602482, 15.797246], [2.7965, 2.7965, 7.902447], [2.792433, 2.792658, 15.797295], [-0.023187, 5.584789, 3.964053], [0.0, 5.593, 11.853671], [-0.008556, 5.604417, 19.726249], [2.817895, 2.789, 3.9708], [2.7965, 2.7965, 11.853671], [2.726881, 2.766471, 19.746957], [2.798561, 5.364429, 1.949514], [2.860083, 5.322773, 9.878059], [2.830976, 5.316344, 17.781787], [5.566017, 2.547752, 1.947337], [5.529417, 2.526273, 9.878059], [5.515646, 2.563835, 17.832873], [2.729635, 0.263144, 5.920256], [2.732917, 0.270227, 13.829283], [0.066046, 3.059755, 5.922021], [0.063583, 3.066727, 13.829283], [0.004029, 3.04711, 21.695686], [1.35986, 1.469279, 23.569057], [1.399653, 1.399634, 31.668058], [1.398862, 1.406231, 39.60002], [4.193401, 1.389893, 23.846078], [4.193359, 1.399659, 31.668004], [4.19331, 1.406283, 39.62229], [3.961102, 1.254328, 47.932681], [1.403521, 4.175725, 23.572484], [1.399631, 4.193345, 31.66804], [1.398894, 4.200283, 39.599705], [4.243618, 4.164466, 23.851019], [4.193337, 4.193371, 31.667986], [4.192829, 4.200713, 39.621987], [4.350189, 3.983276, 47.934525], [5.691823, 5.600085, 25.730907], [5.59294, 5.593001, 33.660496], [5.629369, 5.604216, 41.605199], [2.707267, 2.792489, 25.71148], [2.796517, 2.796518, 33.659852], [2.749734, 2.809895, 41.597388], [1.410534, 1.399858, 27.740435], [1.3988, 1.399478, 35.642497], [1.401018, 1.424147, 43.627082], [4.200335, 1.401747, 27.662038], [4.193526, 1.398813, 35.642576], [4.196512, 1.424019, 43.503885], [1.407861, 4.191891, 27.736557], [1.39946, 4.194195, 35.642502], [1.408215, 4.212934, 43.629954], [4.197491, 4.19553, 27.65976], [4.194186, 4.193528, 35.642581], [4.189524, 4.211998, 43.507199], [-0.21421, 5.499971, 21.819925], [-0.013888, -0.000204, 29.675425], [4.7e-05, 6e-06, 37.624582], [-0.140419, 0.010317, 45.535092], [2.825821, 2.797944, 29.680225], [2.796469, 2.796488, 37.625227], [2.956139, 2.797717, 45.583098], [-0.024686, 5.626732, 23.726491], [-5e-06, 5.593003, 31.668022], [0.004795, 5.599523, 39.616134], [2.818782, 2.812666, 23.728611], [2.796495, 2.796502, 31.668022], [2.79575, 2.803256, 39.614337], [2.756167, 2.801209, 0.000846], [0.013487, 5.594348, 27.700815], [-7e-06, 5.593004, 35.642539], [-0.006552, 5.612728, 43.587531], [2.79912, 2.796823, 27.702321], [2.796493, 2.796504, 35.642539], [2.806625, 2.815917, 43.57865], [2.80078, 5.590574, 25.734449], [2.796478, 5.592998, 33.662777], [2.794232, 5.60649, 41.598398], [5.604288, 2.804808, 25.743736], [5.592967, 2.796497, 33.66276], [5.59472, 2.809802, 41.597935], [2.788834, 0.078409, 21.754616], [2.803515, 0.0002, 29.680486], [2.796508, 9e-06, 37.622301], [2.795837, 0.054964, 45.512194], [0.003236, 2.797003, 29.680327], [1.9e-05, 2.79651, 37.622318], [0.004279, 2.848712, 45.510876]]}}, "run_times": ["r²SCAN relaxation of a strained layer in the DFT code, 4 runs (20 atoms): 44 to 59 s each on 16 vCPUs (AMD EPYC, Intel Xeon).", "r²SCAN bands and permittivity of a strained layer in the DFT code, 2 runs (20 atoms): 77 to 80 s each on 16 vCPUs (AMD EPYC, Intel Xeon).", "r²SCAN, HSE06, dielectric-dependent hybrid and spin–orbit levels of a strained layer in the DFT code, 2 runs (20 atoms): 88 to 175 s each on 16 vCPUs (AMD EPYC, Intel Xeon).", "r²SCAN relaxation of the superlattice (120 atoms): 422 s on 16 vCPUs (Intel Xeon)."]}